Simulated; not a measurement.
{"formula": "C7H8ClNO", "space_group": "P2_1/c", "property": "effective masses", "method": {"name": "r²SCAN+rVV10 without spin–orbit coupling or phonons, as the bare bands' conductivity masses, averaged over each edge's carriers at 300 K", "program": "The DFT code and BoltzTraP2 26.3.1"}, "notes": ["A carrier's mass is the harmonic mean over directions.", "The distance to the next band is the least at one k-point, among the states within 0.1 eV of the edge.", "Coordinates of k are in the reciprocal axes of the conventional cell.", "The remaining notes are on the crystal's structure and ground state.", "In a crystal of molecules, the gap in r²SCAN+rVV10 was typically 35 to 45% narrower than by G₀W₀ in our tests."], "structure": {"cell": {"a": 8.291, "b": 6.751, "c": 13.052, "beta": 103.61}, "sites": [["C", "4e", 0.003, 0.1396, 0.3851], ["C", "4e", 0.1874, 0.1295, 0.4206], ["C", "4e", 0.2158, 0.0896, 0.232], ["C", "4e", 0.2881, 0.1198, 0.3387], ["C", "4e", 0.3164, 0.0755, 0.1617], ["C", "4e", 0.4456, 0.6226, 0.201], ["C", "4e", 0.4601, 0.1355, 0.3724], ["H", "4e", 0.0379, 0.7238, 0.1876], ["H", "4e", 0.043, 0.4876, 0.1308], ["H", "4e", 0.0483, 0.7003, 0.0519], ["H", "4e", 0.0825, 0.0766, 0.2019], ["H", "4e", 0.2712, 0.0462, 0.0781], ["H", "4e", 0.3118, 0.6329, 0.1823], ["H", "4e", 0.438, 0.5906, 0.3545], ["H", "4e", 0.4804, 0.6596, 0.0455], ["O", "4e", 0.2591, 0.121, 0.5132], ["N", "4e", 0.4811, 0.0948, 0.1969], ["Cl", "4e", 0.2268, 0.6144, 0.4033]], "relaxed_in": "r²SCAN+rVV10", "starting_structure": "a measured one from the Crystallography Open Database"}, "values": {"electron_mass_mₑ": 4.1, "electron_masses_by_direction_mₑ": {"at 4° from the normal to the ab plane": 2.3, "along b": 5.5, "at 4° from a": 8.6}, "electron_density_of_states_mass_mₑ": 7.8, "effective_density_of_conduction_states_at_300_K_per_cm3": 5.5e+20, "conduction_bottom_at": "near k = (0.5, 0.2, 0)", "distance_to_the_next_conduction_band_eV": 0.0, "hole_mass_mₑ": 8.9, "hole_masses_by_direction_mₑ": {"along b": 6.3, "at 5° from c": 8.9, "at 5° from the normal to the bc plane": 16}, "hole_density_of_states_mass_mₑ": 16, "effective_density_of_valence_states_at_300_K_per_cm3": 1.6e+21, "valence_top_at": "near k = (0.4, 0, −0.6)", "distance_to_the_next_valence_band_eV": 0.0}, "ground_state": {"method": "r²SCAN+rVV10", "program": "dft", "energy_above_hull_meV_per_atom": 220, "magnetic_order": "none"}, "notes_on_the_results": {"notes": ["The remaining notes are on the crystal's structure and ground state.", "Its volume ends 8% smaller than in the measured structure from which it began. The calculation leaves out thermal and zero-point expansion."], "on_the_method": {"known_error": "We have no test on crystals of molecules or on bands as narrow as its electrons' and holes', whose masses depend strongly on the functional, and whose real carriers often hop as small polarons."}}, "run_times": {"this_property": ["r²SCAN+rVV10 single point with band energies, 6 runs (72 atoms, 18 k-points): from 12 s (bands at 28 k-points) to 1.9 min (bands at 202 k-points) on 16 vCPUs (Intel Xeon), summing to 5.5 min.", "BoltzTraP2, band interpolation and Boltzmann transport (72 atoms, 20 bands, 448 irreducible k-points): 4 s on 4 vCPUs (AMD EPYC).", "Together these used 87 vCPU-minutes."]}}